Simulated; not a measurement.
{"film": "amorphous In–Ga–Zn oxide (In:Ga:Zn = 10:1:1)", "defect": "an added water molecule", "series": "Water molecules in amorphous In–Ga–Zn oxide (In:Ga:Zn = 10:1:1), from site to site", "method": "Plane-wave PAW DFT in our DFT code, at the one k-point (¼, ¼, ¼) and at the film's own fixed lattice. r²SCAN found the structures, with the middle of a smooth cutoff at 330 eV in the searches and then at 540 eV. HSE06, DD-PBE0 and HISS are single points at those structures, at 510 eV. DD-PBE0 has 1/ε∞ = 0.25 of exact exchange, by the film's calculated ε∞, and HISS is a double range-separated hybrid. An even number of electrons was relaxed without spin, and then tested for a lower magnetic state in r²SCAN, but not in the hybrids. \"HSE06, relaxed\" is no single point, but has each structure converged again in HSE06. At each charge DFT relaxed starting structures about the site. Where a first round of those gave a form of the wanted sort, with an even number of electrons, a learned potential proposed more. The lowest form of that sort was taken, which needn't be the lowest in the cell. Where hops were searched, it then settled, step by step, into any lower minimum that it reaches with its charge kept, either over less than 0.2 eV or, if that minimum is no hop away, by a way no higher than its lowest hop. The film wasn't annealed about it. Only the neutral molecule was searched, whole or split into two hydroxyls. For those, each H in turn was also tried on every O within 6 Å of the chosen one, so they needn't be neighbours. The first starts lay within about 3.5 Å of the chosen O, and were followed wherever they relaxed to. No dispersion correction was added, which would lower a molecule's energy in the film. Its turning and rattling are treated as harmonic vibrations, which is crude in a wide void. A formation energy counts from the free molecule at rest. The edges are from a 2×2×2 mesh through Γ. Electrons that spread over more than a quarter of the atoms are the band's, and give no value. Atoms' charges and spins, lengths and harmonic wavenumbers are r²SCAN's, the last with all but the defect's own atoms held. A free energy adds the ideal gases, those atoms' modes and an O₂'s spin states, less the chosen O's three modes for each O of the film that those atoms include or replace, and no other change in the film's vibrations or edges. To see whether the glass itself had relaxed, each of r²SCAN's forms was undone and relaxed, which can miss a gain. A form one hop away wasn't, and may include one. It's the end of a hop that was recorded, and others may end lower. In, Ga and Zn count as bonded to O, F or N within 2.65, 2.35 and 2.5 Å, and to Cl within 0.35 more. Two anions are bonded within 2.1 Å, or 2.3 with Cl. A metal's count of O leaves out an added O₂. Its bond to O is broken or made if it passes that length by 0.15 Å on both sides. Coordinates are in Å from the middle of the defect's anions, or from the O that has most of a lone hole, as are a form's distances to the chosen site and to other forms. The film's change leaves out any atom that is added or taken out, with its bonds.", "film's_making": "The film is modelled by 7 cubic, periodic and stoichiometric cells of 177 atoms, with no surface and no hydrogen of their own. A learned potential cooled each from a melt, at 30 K/ps from 1,900 to 700 K, at no pressure. Most compositions were cooled more slowly, but those like this one then tend to crystallise. 1 more of this film's cells was dropped for beginning to crystallise. r²SCAN relaxed the cells to zero pressure, though a cube keeps a shear stress of about 1 GPa, and aged them: it put a vacancy (neutral, and +2) or a proton at each O, or a hydride beside each metal atom, relaxed, undid that and relaxed again, and kept any form that was over 0.04 eV lower with no O–O or metal–metal bond. A wider search can still find lower ones. A sputtered or ALD film isn't made so, and its structure may differ.", "known_errors": "At 30 sites of ten such defects in three compositions, r²SCAN's search was repeated with up to twice the starts and other random shakes. Of their 55 forms, 51 kept their energy within 0.05 eV. The other four differed by 0.3 to 0.5 eV (20 to 35% of r²SCAN's mean gap), two each way, so a search can miss a lower form. In cells four times as large, relaxed again in r²SCAN at the lower cutoff and with no new search, 55 formation energies moved by 0.13 eV, and 39 levels by 0.12 (root mean squares; both about 9% of that gap). Those of charged added O, of two holes and of two trapped electrons moved by up to 0.5. At the same structures, 16 r²SCAN levels differed in VASP by 0.04 eV, and 47 formation energies by 0.08 (root mean squares; 3 and 6% of that gap).", "lab_check": "No energy or level of this defect in an amorphous film was compared with a measurement, so those and their trends with composition are unchecked. In crystals, the enthalpies of making Zn(OH)₂, GaOOH and In(OH)₃ from their metals' oxides and water vapour were compared with measured ones, at 298 K and with r²SCAN's harmonic modes. HSE06's were 20% off (0.14 eV for each H₂O; a root mean square), within our bar of 0.2 eV, DD-PBE0's 19%, HISS's 18% and r²SCAN's 6%. HSE06's changes between metals were off by 97% of the measured changes (0.2 eV), which misses our bar of 50%, mostly as it binds GaOOH's water too weakly. The other hybrids' were about as far off, and r²SCAN's by 25%.", "cell": {"atoms": "In60 Ga6 Zn6 O105", "side_Å": 13.35, "film's_density_g/cm³": 6.57}, "site": "cell 5, site 114, an O that was chosen beside its cell's widest void", "cell's_gap_eV": {"r²SCAN": 0.99, "HSE06": 2.01, "DD-PBE0": 2.7, "HISS": 2.91, "HSE06, relaxed": 2.12}, "charges": [{"charge": "0", "starting_structures": "170", "it_is": "two hydroxyls", "its_anions": [{"atom": "O", "its_metals_(and_how_many_O_each_has)": "In at 2.26 Å (6 O), In at 2.32 Å (5 O), In at 2.33 Å (5 O)", "Bader_charge_e": -1.28}, {"atom": "O", "its_metals_(and_how_many_O_each_has)": "In at 2.15 Å (5 O), In at 2.18 Å (6 O)", "Bader_charge_e": -1.3}], "hydrogen": [{"nearest_O_Å": 0.997, "next_O_Å": 1.69, "between_those_O_Å": 2.67, "nearest_O's_metals": "In at 2.15 Å (5 O), In at 2.18 Å (6 O)", "other_H_Å": 5.978, "Bader_charge_e": 0.62}, {"nearest_O_Å": 0.974, "next_O_Å": 2.2, "between_those_O_Å": 3.05, "nearest_O's_metals": "In at 2.26 Å (6 O), In at 2.32 Å (5 O), In at 2.33 Å (5 O)", "other_H_Å": 5.978, "Bader_charge_e": 0.6}], "from_the_chosen_site_Å": 4.82, "film's_change": {"furthest_move": "In by 0.76 Å", "move_over_0.5_Å": "1 In and 1 O", "bonds_broken": "2 In–O"}, "atoms_within_3.5_Å_xyz": "O 0.50 0.01 -0.01; In -1.09 -1.09 -0.73; In 1.32 1.40 -1.38; In 2.21 -0.69 1.02; O -1.72 0.40 -2.08; O -2.85 0.17 0.43; O -0.28 -2.90 0.32; H -1.91 -0.41 2.33; O 2.10 1.20 1.91; O -0.07 -2.00 -2.38; H 0.98 -0.78 -2.89; In 0.35 1.40 2.94; O 0.75 3.19 -0.31; O 3.28 0.26 -0.86; O -1.19 2.49 2.02; O -1.44 -0.08 3.11; O 1.44 0.08 -3.11; Ga -2.68 1.90 1.07", "its_own_atoms'_wavenumbers_cm⁻¹": [3593, 3072, 1154, 923, 886, 655, 454, 385, 354, 288, 264, 250], "formation_energy_eV": {"r²SCAN": -1.48, "HSE06": -1.17, "DD-PBE0": -1.19, "HISS": -1.4, "HSE06, relaxed": -1.22}, "to_add_for_a_free_energy_eV": {"against": "0.01 bar of H₂O", "100 °C": 0.83}, "lowest_form_of_the_other_sort": {"it_is": "a whole molecule", "its_anions": [{"atom": "O", "its_metals_(and_how_many_O_each_has)": "In at 2.17 Å (6 O)", "Bader_charge_e": -1.28}], "hydrogen": [{"nearest_O_Å": 1.004, "next_O_Å": 1.64, "between_those_O_Å": 2.59, "nearest_O's_metals": "In at 2.17 Å (6 O)", "other_H_Å": 1.511, "Bader_charge_e": 0.62}, {"nearest_O_Å": 1.063, "next_O_Å": 1.36, "between_those_O_Å": 2.42, "nearest_O's_metals": "In at 2.17 Å (6 O)", "other_H_Å": 1.511, "Bader_charge_e": 0.62}], "from_the_chosen_site_Å": 3.01, "film's_change": {"furthest_move": "O by 0.70 Å", "move_over_0.5_Å": "1 O and 1 In", "bonds_broken": "1 In–O", "bonds_made": "2 In–O"}, "its_own_atoms'_wavenumbers_cm⁻¹": [3016, 2042, 1626, 1285, 1036, 807, 463, 310, 221], "formation_energy_eV": {"r²SCAN": -0.49, "HSE06": -0.42, "DD-PBE0": -0.44, "HISS": -0.8, "HSE06, relaxed": -0.42}, "to_add_for_a_free_energy_eV": {"against": "0.01 bar of H₂O", "100 °C": 0.83}}}], "two_hydroxyls_over_the_whole_molecule_eV": {"r²SCAN": -0.98, "HSE06": -0.75, "DD-PBE0": -0.76, "HISS": -0.61, "HSE06, relaxed": -0.8}, "note_on_the_runs": "A run of rough relaxations has up to four, with the time of all and the steps of the longest.", "run_times": ["rough r²SCAN relaxations of a search, in our DFT code, 46 runs (177 to 180 atoms): 91 to 3,276 s each on 4 vCPUs (AMD EPYC, Intel Xeon).", "relaxations with a learned potential, and not DFT (180 atoms): 7 s on one shared H100.", "r²SCAN relaxation and single point, in our DFT code, 2 runs (180 atoms): 224 to 268 s each on 8 vCPUs (AMD EPYC).", "single points in HSE06, DD-PBE0, HISS, with the search for lower states, in our DFT code, 2 runs (180 atoms): 44 to 53 s each on one H100.", "HSE06 relaxation and single point, in our DFT code, 2 runs (180 atoms): 33 to 35 s each on one H100.", "r²SCAN force constants by finite differences, in our DFT code, 3 runs (177 to 180 atoms): 435 to 1,298 s each on 8 vCPUs (AMD EPYC, AMD EPYC 9755).", "the molecule H₂O in each method, with its modes, in our DFT code (3 atoms): 188 s on 8 vCPUs (AMD EPYC).", "rough r²SCAN relaxations of a search, in our DFT code (177 atoms): 34 s on 8 vCPUs (AMD EPYC).", "r²SCAN relaxation and single point, in our DFT code (177 atoms): 12 s on one H200.", "single points in HSE06, DD-PBE0, HISS, with the search for lower states, in our DFT code (177 atoms): 42 s on one H200.", "HSE06 relaxation and single point, in our DFT code (177 atoms): 22 s on one H200.", "single points in r²SCAN, HSE06, DD-PBE0, HISS, with the search for lower states, in our DFT code (177 atoms): 136 s on one H200.", "single points in HSE06, with the search for lower states, in our DFT code (177 atoms): 42 s on one H200."]}